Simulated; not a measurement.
{"formula": "VO2", "space_group": "P-1", "property": "band gap", "method": {"name": "HSE06, without phonons or spin–orbit coupling", "program": "dft", "known_error": "In our tests on seven magnetic oxides of Ti or V, HSE06's gap was 0.9 to 2.2 eV wider than the measured one."}, "notes": ["Whether the gap is direct is judged in the zone of the magnetic cell, which is twice as large as the crystal's primitive cell and folds its bands.", "HSE06 can hold up moments and open a false gap in a compound that is really a metal, as many with one d electron or a mixed valence are.", "The remaining notes are on the crystal's structure and ground state.", "r²SCAN+U can choose the wrong magnetic order, or give one to a crystal that really has none."], "caution": "The crystal's structure or ground state is in some doubt; see the notes after the results.", "structure": {"cell": {"a": 4.871, "b": 5.202, "c": 5.893, "alpha": 90.4, "beta": 72.68, "gamma": 81.96}, "sites": [["V", "2i", 0.0187, 0.2447, 0.3624], ["V", "2i", 0.36, 0.1929, 0.7783], ["O", "2i", 0.2098, 0.3853, 0.5842], ["O", "2i", 0.2324, 0.9114, 0.7907], ["O", "2i", 0.2593, 0.8814, 0.3419], ["O", "2i", 0.2585, 0.3275, 0.0594]], "relaxed_in": "r²SCAN+U (U = 1 eV on V)", "starting_structure": "a calculated one from the Alexandria database"}, "values": {"band_gap_eV": 2.41, "gap_type": "indirect", "least_direct_gap_eV": 2.47, "sizes_of_the_largest_moments_within_atomic_spheres_μB": {"V": 1.45}}, "measured": ["Measured: band gap 0.6 eV (infrared micro-reflectance and micro-ellipsometry)."], "ground_state": {"method": "r²SCAN+U", "program": "dft", "energy_above_hull_meV_per_atom": 30, "band_gap_eV": 1.17, "magnetic_order": "antiferromagnetic"}, "notes_on_the_results": {"notes": ["The remaining notes are on the crystal's structure and ground state.", "The crystal lies 30 meV per atom above another structure of this formula, one from our own calculations in space group P2_1/c.", "Another structure of this formula, a measured one (COD 3000344) in space group P2_1/c, lies 21 meV per atom below the crystal."]}, "run_times": {"this_property": ["HSE06 single point with band energies (24 atoms, 32 k-points, bands at 8 k-points, spin-polarised): 4.3 min on 16 vCPUs (Intel Xeon)."]}}